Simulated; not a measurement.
{"formula": "NpFeRh2", "space_group": "P4/mmm", "property": "relaxed structure and formation energy", "method": {"name": "r²SCAN", "program": "dft", "known_error": "On compounds of Pa to Cm in our tests, with or without rVV10, it missed over 50 measured formation enthalpies by 0.07 to 0.08 eV per atom and 147 volumes by 2.2% on average."}, "notes": ["A learned potential took the relaxation's first steps, and DFT finished it. No distortion of lower symmetry was looked for, except any that an order of spins or orbitals brings, so the crystal may be unstable against one.", "The values with spin–orbit coupling rest on a further run, with no atom moved and the spins started along c. All the others leave it out. With Pa to Cm we haven't tested the coupling's effect on the formation energy against measurement, and it can differ much between functionals and between programs.", "The hull is built from a list of measured and predicted phases of these elements, in the same method. Most of those were relaxed by a learned potential and then loosely by DFT, which in a few left the potential's cell as it was.", "In our tests the cohesive energies of 22 transition metals missed by 0.4 eV per atom on average, and a compound carries its elements' errors in proportion.", "In our tests the cohesive energies of Th to Cm missed by up to 1 eV per atom.", "The states at the Fermi level are averaged over about 0.1 eV.", "Our list of phases has no other structure of this formula, so none was compared.", "r²SCAN puts the magnetic metals Cr, Fe and Co too low in energy beside many of their compounds, so one that has been made can seem unstable, most of all where that element is among its competing phases. In our tests, the formation energies of CoSb, Co₂P, Zr₂Co, HfCo₂, FeGe, FeSi and Cr₃Si lay about 0.1 to 0.2 eV per atom above measured ones, but those of Pt's alloys with Cr or Fe (CrPt₃, FePt, FePt₃ and Fe₃Pt) lay about as far below.", "A partly filled 5f shell has several states in r²SCAN, and a calculation can end in one that is up to 0.1 eV per atom above the lowest, with another gap and another ranking of the magnetic orders. In our tests, r²SCAN's volumes for metals with moments on uranium, plutonium or americium ran from 6% too small to 15% too large.", "The moments on neptunium are the spins alone, without the orbital moment, which opposes the spin and is usually as large or larger. The real moments on neptunium, and their order, may be quite different, and in many such metals they vanish.", "Neptunium has no stable isotope, so this crystal is radioactive.", "DFT can miss strong correlation in the 5f bands of neptunium, so the real states at the Fermi level may be quite different.", "r²SCAN can give a metal moments that are too large, or that the real one lacks, and can choose the wrong order."], "values": {"formation_energy_eV_per_atom": -0.445, "energy_above_hull_meV_per_atom": 32, "cohesive_energy_eV_per_atom": 5.42, "band_gap_eV": 0.0, "states_at_fermi_level_per_eV_per_atom": 1.09, "unenhanced_sommerfeld_coefficient_mJ_per_K2_per_mol_of_atoms": 2.57, "density_g_per_cm3": 12.88, "volume_Å3_per_atom": 16.07, "magnetic_order": "ferrimagnetic", "kind_of_order_is_decided_in_this_method": true, "net_moment_μB_per_formula_unit": 0.4, "formation_energy_with_spin_orbit_eV_per_atom": -0.473, "band_gap_with_spin_orbit_eV": 0.0, "states_at_fermi_level_with_spin_orbit_per_eV_per_atom": 0.94, "dimensions_of_bonding": 3, "is_polar": false, "nearest_neighbours_Å": {"Fe–Rh": 2.79, "Np–Rh": 2.79}, "neighbours": {"Np": "8 Rh at 2.79 Å and 4 Fe at 2.92 Å [cuboctahedron]", "Fe": "8 Rh at 2.79 Å and 4 Np at 2.92 Å [cuboctahedron]", "Rh": "4 Np at 2.79 Å, 4 Fe at 2.79 Å and 4 Rh at 2.92 Å [cuboctahedron]"}, "shortest_distances_of_other_pairs_Å": {"Np–Np": 3.76, "Fe–Fe": 3.76}, "lowest_mixture_of_other_formulas": [{"formula": "NpRh2", "space_group": "Fd-3m", "share_of_atoms": 0.5, "formation_energy_eV_per_atom": -0.621, "structure_is_by_analogy": true}, {"formula": "Fe3Rh", "space_group": "P4/mmm", "share_of_atoms": 0.333, "formation_energy_eV_per_atom": -0.165, "structure_is_from": "Alexandria"}, {"formula": "NpRh", "space_group": "Cmcm", "share_of_atoms": 0.167, "formation_energy_eV_per_atom": -0.673, "structure_is_by_analogy": true}], "energy_above_that_mixture_meV_per_atom": 32}, "structure": {"cell": {"a": 4.136, "c": 3.757}, "sites": [["Np", "1a", 0, 0, 0], ["Fe", "1c", 0.5, 0.5, 0], ["Rh", "2e", 0, 0.5, 0.5]], "relaxed_in": "r²SCAN", "before_relaxation": {"source": "a calculated one from the Alexandria database", "space_group": "P4/mmm", "cell": {"a": 4.018, "c": 3.912}, "sites": [["Np", "1a", 0, 0, 0], ["Fe", "1c", 0.5, 0.5, 0], ["Rh", "2e", 0, 0.5, 0.5]]}}, "notes_on_the_results": {"notes": ["The formation energy is relative to α-Np, ferromagnetic bcc Fe and fcc Rh."]}, "run_times": {"relaxation_and_ground_state": ["The learned potential PET-OMat, first guess at the structure, which DFT may not use (4 atoms): 12 s on 4 vCPUs (AMD EPYC).", "r²SCAN single point, 17 runs (spin-polarised): from 14 s (4 atoms, 150 k-points) to 3.0 min (16 atoms, 144 k-points, light settings) on 4 vCPUs (Intel Xeon), summing to 17 min.", "r²SCAN single point (8 atoms, 640 k-points, spin-polarised): 1.8 min on 16 vCPUs (Intel Xeon).", "r²SCAN relaxation, 2 runs (4 atoms, 588 k-points, spin-polarised): 65 s (2 steps) and 2.5 min (9 steps) on 4 vCPUs (Intel Xeon).", "r²SCAN relaxation, 4 runs (spin-polarised): from 97 s (8 atoms, 300 k-points, 2 steps) to 4.5 min (8 atoms, 300 k-points, 9 steps) on 16 vCPUs (Intel Xeon), summing to 12 min.", "r²SCAN single point with band energies (4 atoms, 3,072 k-points, bands at 291 k-points, spin-polarised): 61 s on 16 vCPUs (Intel Xeon).", "r²SCAN single point with density of states (4 atoms, 2,304 k-points, spin-polarised): 91 s on 4 vCPUs (Intel Xeon).", "r²SCAN+SOC single point with density of states (4 atoms, 2,304 k-points): 2.2 min on 16 vCPUs (Intel Xeon).", "Together these used 6.1 vCPU-hours."]}}